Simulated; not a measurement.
{"formula": "Mn3Ge5", "space_group": "P-4n2", "property": "surface energy and work function", "of": {"face": "(0 0 1)", "termination": "half a plane of MnGe2, with Mn at 1.16 Å beneath it as cut"}, "method": {"name": "r²SCAN on a slab", "program": "dft", "known_error": "In our r²SCAN tests on four faces of Fe and Ni, work functions were 0.25 to 1.0 eV too low, and Fe's mean surface energy matched measurement; other magnets' are untested."}, "notes": ["The slab was started in the crystal's magnetic order, and no other was tried at the face.", "The surface stress is rough: in our test on one face of a metal, it went from 0.8 to 1.9 N/m with the mesh and the thickness.", "The moments are sizes, for each element's outermost atoms, however deep those lie. Each is within a sphere whose radius is about 0.4 of its atom's shortest bond, so a change in that bond at the face changes the value by that alone.", "The cut leaves half of one plane on each side, and a face that ends in a whole plane can have very different values.", "The cut breaks 29.5 Mn–Ge (2.44 to 2.98 Å) and 5.9 Ge–Ge (2.76 Å) bonds per nm², for the two new faces together.", "The slab is bare and stoichiometric. A learned potential (PET-OMat) chose its cut and starting positions, from which r²SCAN relaxed it. A reconstruction may have been missed, and no other thickness was tried.", "The remaining notes are on the crystal's structure and ground state.", "r²SCAN can give a metal moments that are too large, or that the real one lacks, and can choose the wrong order."], "structure": {"cell": {"a": 5.827, "c": 14.184}, "sites": [["Mn", "2a", 0, 0, 0], ["Mn", "2c", 0, 0.5, 0.25], ["Mn", "4e", 0, 0, 0.3316], ["Mn", "4h", 0, 0.5, 0.5858], ["Ge", "4f", 0.3252, 0.1748, 0.25], ["Ge", "8i", 0.1625, 0.2683, 0.4503], ["Ge", "8i", 0.163, 0.8028, 0.1499]], "relaxed_in": "r²SCAN", "starting_structure": "a calculated one from the Materials Project", "slab": {"atoms": 64, "thickness_A": 14.2, "surface_cell": {"a": 8.24, "b": 8.24, "gamma": 90.0}}}, "values": {"surface_energy_J_per_m2": 1.01, "work_function_eV": 4.34, "tensile_surface_stress_averaged_over_directions_N_per_m": 0.5, "outer_atoms_move_out_from_slab_middle_A": {"Mn": -0.24, "Ge": 0.16}, "moment_within_spheres_of_topmost_atoms_μB": {"Mn": 3.9}, "their_moment_within_spheres_in_the_crystal_μB": {"Mn": 2.94}}, "ground_state": {"method": "r²SCAN", "program": "dft", "energy_above_hull_meV_per_atom": 151, "magnetic_order": "ferrimagnetic"}, "notes_on_the_results": {"notes": ["Another cut of this face gives 1.06 J/m², as the mean of its two sides."]}, "run_times": {"this_property": ["The learned potential PET-OMat, first guess at the structure, which DFT may not use (32 atoms): 9 s on 4 vCPUs (Intel Xeon).", "The learned potential PET-OMat, screening and relaxations of candidate slabs, 3 runs (at most 96 atoms): from 74 s (1 face) to 2.8 min (8 faces) on 16 vCPUs (AMD EPYC), summing to 5.2 min.", "r²SCAN relaxation in a fixed cell, 5 runs (spin-polarised, cell with vacuum): from 3.0 min (32 atoms, 49 k-points, 7 steps) to 17 min (96 atoms, 14 k-points, 6 steps) on 16 vCPUs, summing to 42 min.", "r²SCAN single point, 10 runs (spin-polarised): from 1.9 min (64 atoms, 245 k-points) to 16 min (96 atoms, 30 k-points, cell with vacuum) on 16 vCPUs, summing to 49 min.", "r²SCAN relaxation in a fixed cell (64 atoms, 25 k-points, spin-polarised, cell with vacuum, 9 steps): 5.0 min on 16 vCPUs (AMD EPYC).", "Together these used 27 vCPU-hours.", "These runs were for 6 cuts of its faces together."]}}